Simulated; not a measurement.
{"formula": "BaMg3Sn2", "space_group": "C2/m", "property": "lattice thermal conductivity", "of": {"temperature_K": 300}, "method": {"name": "the phonons' Boltzmann equation with three-phonon, four-phonon and isotope scattering but none by electrons, and wave-like tunnelling between branches, on forces from r²SCAN", "program": "The DFT code, phono3py 4.13 and FourPhonon 1.3, with our own scripts for the force constants", "known_error": "In our test on six metals, against the lattice's part in published calculations that have the electrons' scattering, three came within 15% and three were about 2 to 4 times too high, and four carbides and nitrides that we checked for their high values were 4 to 9 times too high."}, "notes": ["The crystal is taken as perfectly ordered, and any mixing of its elements on one kind of site, as in a solid solution, would usually lower the conductivity, and greatly if their masses differ widely.", "The conductivity is a mean over directions, for the perfect lattice as it is at 0 K, whether or not that survives to this temperature.", "The force constants were fitted to the forces in 118 randomly displaced supercells, without the long-range forces of Born charges, which need a gap.", "In r²SCAN the crystal has no gap, or one of under 0.1 eV. Heat that electrons carry, which is most of a good metal's, is left out, and so is their scattering of phonons. In our test, InAs, InSb and black phosphorus, whose calculated gaps are under 0.1 eV, came within 13% of their measured conductivities. Cu, TiC and θ-TaN came within 15% of the lattice's part in published calculations that have that scattering, but W was 4 times as high. Al was about 2 to 3.5 times as high as published even without it. TiN, HfN, TaC and NbC, which were checked for their high values, were 4 to 9 times as high as published lattice parts.", "The strongest bonds set the cubic forces' share, which says little of a loosely held atom.", "The carriers' medians are weighted by the heat that each mode carries, and that of the free path needn't be the product of the other two. These medians follow whichever modes still carry the heat, so more scattering can raise them.", "Branches are counted from the lowest at each wavevector.", "The phonons' mesh has 810 wavevectors, and a listed mode's share of the heat is that of all its equivalent wavevectors together. The modes nearest Γ also stand for the longer waves that the mesh misses, so their shares, and those of the lowest frequencies, depend on the mesh.", "Tunnelling between branches is in the conductivity, and is left out of the shares of the heat and of the medians.", "An element's sites are numbered in the order in which the structure lists them.", "The heat capacity and the diffusivity too are the vibrations' alone.", "The supercells' electrons are smeared by 0.2 eV, which weakens any anomaly that comes from the Fermi surface.", "Wavevectors q are in the reciprocal axes of the conventional cell.", "The values leave out spin–orbit coupling."], "values": {"conductivity_W_per_m_K": 2.1, "conductivity_by_axis_W_per_m_K": {"a": 1.9, "b": 2.5, "c": 1.6}, "principal_conductivities_W_per_m_K": [1.6, 2.0, 2.5], "isotopically_pure_conductivity_W_per_m_K": 2.1, "conductivity_in_100_nm_grains_W_per_m_K": 1.5, "conductivity_by_axis_within_one_100_nm_grain_W_per_m_K": {"a": 1.4, "b": 1.8, "c": 1.1}, "frequency_below_which_heat_is_carried_in_100_nm_grains_cm-1": {"50%": 47, "90%": 83}, "percent_of_heat_by_the_lowest_three_branches_in_100_nm_grains": 66, "lattice_thermal_diffusivity_mm2_per_s": 1.5, "isochoric_heat_capacity_MJ_per_m3_K": 1.37, "heat_carriers": {"median_free_path_nm": 31, "median_speed_km_per_s": 2.1, "median_lifetime_ps": 13, "percent_of_heat_capacity_that_carries_half_the_heat": 1.0}, "frequency_below_which_heat_is_carried_cm-1": {"50%": 39, "90%": 79}, "percent_of_heat_by_frequency_cm-1": {"0 to 20": 18, "20 to 30": 16, "30 to 40": 17, "40 to 50": 15, "50 to 60": 12, "60 to 70": 6, "70 to 80": 6, "80 to 90": 5, "over 90": 4}, "percent_of_heat_by_branch": {"1": 24, "2": 22, "3": 29, "4": 3, "5": 2, "6": 2, "7 to 36": 18}, "modes_that_carry_the_most_heat": [{"branch": 3, "at": "q = (0, 1/15, 0)", "equivalent_wavevectors": 2, "frequency_cm-1": 20, "speed_km_per_s": 4.1, "lifetime_ps": 95, "percent_of_heat": 3.9}, {"branch": 3, "at": "q = (0, 0, 1/9)", "equivalent_wavevectors": 2, "frequency_cm-1": 17, "speed_km_per_s": 3.7, "lifetime_ps": 74, "percent_of_heat": 2.4}, {"branch": 3, "at": "q = (0, 1/15, 1/9)", "equivalent_wavevectors": 4, "frequency_cm-1": 27, "speed_km_per_s": 4.0, "lifetime_ps": 27, "percent_of_heat": 1.9}, {"branch": 3, "at": "q = (1/3, 1/15, −1/9)", "equivalent_wavevectors": 4, "frequency_cm-1": 31, "speed_km_per_s": 3.8, "lifetime_ps": 21, "percent_of_heat": 1.5}, {"branch": 1, "at": "q = (0, 1/15, 1/9)", "equivalent_wavevectors": 4, "frequency_cm-1": 15, "speed_km_per_s": 2.2, "lifetime_ps": 68, "percent_of_heat": 1.5}, {"branch": 3, "at": "q = (1/3, 0, 0)", "equivalent_wavevectors": 2, "frequency_cm-1": 26, "speed_km_per_s": 3.6, "lifetime_ps": 33, "percent_of_heat": 1.4}, {"branch": 3, "at": "q = (1/3, 0, −1/9)", "equivalent_wavevectors": 2, "frequency_cm-1": 27, "speed_km_per_s": 4.1, "lifetime_ps": 24, "percent_of_heat": 1.3}, {"branch": 1, "at": "q = (1/3, 1/15, 0)", "equivalent_wavevectors": 4, "frequency_cm-1": 19, "speed_km_per_s": 2.2, "lifetime_ps": 48, "percent_of_heat": 1.2}], "heat_capacity_weighted_anharmonic_linewidth_percent_of_frequency": 2.1, "cubic_forces_at_classical_thermal_displacements_percent_of_harmonic": 22, "four_phonon_percent_of_heat_carrying_phonons_scattering": 7, "tunnelling_percent_of_conductivity": 5}, "structure": {"cell": {"a": 18.301, "b": 4.721, "c": 8.862, "beta": 115.18}, "sites": [["Ba", "4i", 0.1451, 0, 0.0613], ["Mg", "4i", 0.0449, 0, 0.382], ["Mg", "4i", 0.3179, 0, 0.5521], ["Mg", "4i", 0.4099, 0, 0.3398], ["Sn", "4i", 0.198, 0, 0.6875], ["Sn", "4i", 0.4846, 0, 0.8217]], "relaxed_in": "r²SCAN", "starting_structure": "a calculated one from the Alexandria database"}, "ground_state": {"method": "r²SCAN", "program": "dft", "energy_above_hull_meV_per_atom": 16, "magnetic_order": "none"}, "notes_on_the_results": {"notes": ["The direction of the lowest principal value lies 15° from c.", "The conductivity would be 8% higher without four-phonon scattering, and 1% lower in the relaxation-time approximation.", "Our own correction for the longest sound waves, which phono3py's mesh samples poorly, gives 11% of the conductivity.", "The grains' walls are taken to scatter every phonon. The conductivity in grains includes 0.11 W/(m K) of tunnelling, which was calculated again with the walls' scattering added to the modes' widths. The values by axis within one grain include tunnelling.", "Tunnelling isn't calculated again for the mean values without four-phonon scattering and with one isotope of each element, but is held at 0.11 W/(m K).", "By the fitted force constants, the lowest optical mode at Γ is 58 cm⁻¹, with 50% of its kinetic energy on Ba and 44% on Sn (31% on Sn1 and 13% on Sn2); and the lowest mode of the waves that double the cell, at q = (1, 0, 1/2), is 33 cm⁻¹, with 55% of its kinetic energy on Sn (31% on Sn2 and 24% on Sn1), 32% on Ba and 12% on Mg. Under 40 cm⁻¹ the fit can be off by tens of cm⁻¹, and can hide a weak instability. A mode can be low because its atoms are heavy, so these shares needn't show which atom is held most loosely.", "A separate calculation of its harmonic spectrum, by frozen waves, found no imaginary mode at its own wavevectors."]}, "run_times": {"this_property": ["Drawing of randomly displaced supercells: 1 s on 4 vCPUs (Intel Xeon).", "r²SCAN single point, 122 runs: from 12 s (36 atoms, 18 k-points) to 81 s (60 atoms, 32 k-points) on 16 vCPUs, summing to 59 min.", "phono3py and FourPhonon, phonon Boltzmann transport with three-phonon scattering and randomly sampled four-phonon processes, after a fit of force constants to given forces (12 atoms, 810 three-phonon q-points): 5.4 min on 16 vCPUs (Intel Xeon).", "Together these used 17 vCPU-hours."]}}